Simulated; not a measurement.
{"series": "Guests put into the same voids of amorphous Ti₄₇N₃₃O₂₀, in which only the guest changes", "guest": "Pt", "host": "amorphous Ti₄₇N₃₃O₂₀", "what": "One extra Pt atom, put in turn into each cell's roomiest void and the roomiest that lies 4.5 Å or more from that, and the lowest way that was found out of the place in which it comes to rest. That can be the site of a host atom, which it has pushed away. These are single hops, often uphill or with neighbours moving too, and not a path across the film.", "method": "Plane-wave PAW DFT in our DFT code, in neutral cells at the host's own lattice, with a Gaussian smearing of 0.1 eV and no vibrational terms. r²SCAN relaxed the atoms to about 0.025 eV/Å, and ran climbing-image elastic bands to 0.06, at the one k-point (¼, ¼, ¼) and without the program's default test that a top has only one unstable direction. Its energies are single points with a search for lower electronic states, on a shifted 2×2×2 mesh, with a smooth cutoff centred on 570 eV, and are extrapolated to no smearing. PBEsol and RPBE have the same structures, scaled to the host's volume in that functional, with no relaxation or search of their own, so a very low barrier can come out negative. They start from r²SCAN's state, or for a foreign guest from V to Ni afresh, with a moment on it.", "search": "The learned potential PET-MAD-S 1.6 let the guest fall, up to six times, to any lower state that it found within 2 Å or behind a barrier under 0.3 eV. It then pulled it in up to 16 directions until it rested in a well 2 Å or more away, and relaxed up to six of those paths. r²SCAN ran up to four of the lowest. From r²SCAN's start, another learned potential then made bands to up to 32 points around the guest, and r²SCAN ran up to three of the lowest. Where r²SCAN met a lower start, both searches proposed again from there, for up to six rounds in all. r²SCAN's lowest band from the last start that moves the guest 1.8 Å or more is given, with any that ends in a well preferred.", "definitions": "The solution energy is the cell's with the guest, less the host's and that of an atom of the guest's element. Where the host relaxed to a lower state once the guest was taken out, that state is the reference (host_settled_by_eV). The barrier is the path's top over its start, and the top over the element is the sum of those two. Any settling of the glass along the path counts in its top and end. Where the guest's resting place includes the chief moves of a still lower state, which the same cell reached once a guest was taken out in another run, that one is the reference (host_settled_in_another_run_by_eV). An element's reference is its crystal, relaxed in each functional: face-centred cubic Pt. A rate is (kT/h) exp(−barrier/kT), with that prefactor assumed, for a guest that is already at the start. It ignores the hop back, and so is no rate of diffusion. Neighbours lie within 0.45 Å of the sum of the two covalent radii. Charges and volumes are Bader's, and are null where the program warned of unstable basins at or beside the guest, and for Be, whose charges proved erratic. Moments are Hirshfeld's, and in a host that is otherwise no magnet a small one on the cell alone may be an artefact. atoms_near lists those within 3.6 Å of the guest, by their x, y and z from it in Å. band is at the one k-point, and gives each image's distance of the guest from its start in Å, and its energy in eV. Of the other bands, an unfinished one was usually stopped as too high, so its top is no saddle, and one to no well ends under 0.05 eV below its top. band's_warnings are the program's own codes. estimated_change_at_a_relaxed_volume_eV comes from the pressures and the bulk modulus, and isn't included in any value.", "lab_check": "This missed its check. It rests on three loose measurements of Cu's activation energy, with a mark of 25% on average. The last probably includes the energy of solution, and our mean top over the element is 58% under it. We found no value that we could use for amorphous Ta–N, Ta–Si–N, Ti–Si–N, W–N or a carbide. In 32 scored cases in metallic glasses the same barrier was on average 53% off, and too low in all. So these single hops' barriers and rates shouldn't be taken for those of long-range diffusion. No solution energy was checked.", "known_errors": "Sites differ, so in nitrides and carbides a case's mean solution energy has a standard error of about 0.24 eV (34% of its typical size), and its mean barrier one of 0.23 eV (18%). In other hosts those are 0.16 eV (26%) and 0.18 eV (16%). A missed path leaves a barrier too high, and a missed site leaves a solution energy too high and usually its barrier too low. A settling of the glass that no run exposed counts as binding, and leaves a solution energy too low. The later rounds of the search lowered the first round's top by over 0.1 eV in 161 of 791 voids. In 5% of hops the motion across the top is chiefly the host's, so the barrier of the guest's own step may differ. In 15 cases, a search twice as hard from another seed moved 90 solution energies by a mean of 0.24 eV (31% of their mean size): 22 down and 14 up by over 0.1 eV, and at worst by 2.0. It moved 88 barriers by a mean of 0.29 eV (22% of their mean size): 22 down and 24 up by over 0.1 eV, and at worst by 2.5. It moved those 15 cases' mean barriers by a mean of 0.16 eV (12% of their mean size). Going from the one k-point to the mesh moved 1309 barriers of voids and vacancies by a mean of 0.05 eV (5% of their mean size), and a 3×3×3 mesh then moved 16 voids' barriers by a mean of 0.02 eV (1% of their mean size). VASP's r²SCAN, on the same structures, differed from 23 barriers by a mean of 0.005 eV (0.5% of their mean size). The test of a top's order left 13 voids' barriers unchanged, 12 of them in metallic glasses. Three more, in trial cells of nitrides, gave no comparison, as the repeat found a lower start. No larger cell was tried.", "the_host": {"cells": "3 periodic cells with no surface, chosen from four or five for a low energy and no strong Bragg peak, though so small a cell can be partly ordered or demixed. Learned potentials quenched them from the melt (NEP89, under 1 GPa, at about 400 K/ps; PET-MAD-S 1.6 at about 700 K/ps), with springs to keep hot anions from pairing. The learned PET-MAD-S 1.6 annealed each briefly and kept whichever of 400 or more local disturbances, swaps of unlike atoms among them, lowered it, and r²SCAN relaxed it to about zero stress. Such a glass can still settle further, and a deposited film can be more porous, less pure or crystalline.", "atoms_in_a_cell": {"N": 40, "O": 24, "Ti": 56}, "in_r²SCAN_without_spin": {"density_g_cm3": 4.66, "one_cell's_rough_bulk_modulus_GPa": 180, "states_at_the_Fermi_level_per_eV_and_atom": 0.39, "mean_Bader_charges_e": {"N": -1.72, "O": -1.32, "Ti": 1.79}}}, "over_the_voids": {"solution_energy_eV": {"count": 6, "mean": {"PBEsol": 0.58, "RPBE": 0.84}, "r²SCAN's_range": [-0.51], "r²SCAN's_standard_error": 0.34, "methods'_agreement_beyond_0.05_eV": {"on_each_member's_sign": {"disagree": 1, "too_close_to_tell": 1}, "on_each_pair's_order": {"agree": 15, "disagree": 0}}}, "barrier_eV": {"count": 6, "mean": {"PBEsol": 2.14, "RPBE": 1.92}, "r²SCAN's_range": [1.06], "methods'_agreement_beyond_0.05_eV": {"on_each_member's_sign": {"agree": 6, "disagree": 0}, "on_each_pair's_order": {"agree": 13, "disagree": 1, "too_close_to_tell": 1}}}, "top_over_the_element_eV": {"count": 6, "mean": {"PBEsol": 2.72, "RPBE": 2.75}, "r²SCAN's_range": [0.84], "r²SCAN's_standard_error": 0.42, "methods'_agreement_beyond_0.05_eV": {"on_each_member's_sign": {"agree": 6, "disagree": 0}, "on_each_pair's_order": {"agree": 12, "disagree": 2, "too_close_to_tell": 1}}}}, "voids": [{"cell": 1, "took_the_site_of_a_host_atom": "O", "doubts": ["Some of these results are doubtful; see the notes after them."], "solution_energy_eV": {"r²SCAN": -0.51, "PBEsol": -0.32, "RPBE": -0.1}, "barrier_eV": {"r²SCAN": 1.35, "PBEsol": 1.36, "RPBE": 1.3}, "top_over_the_element_eV": {"r²SCAN": 0.84, "PBEsol": 1.03, "RPBE": 1.19}, "end_over_start_eV": {"r²SCAN": 0.99, "PBEsol": 1.04, "RPBE": 1.21}, "log10_of_the_hop's_rate_per_s": {"100 °C": {"r²SCAN": -5.4, "PBEsol": -5.4, "RPBE": -4.6, "spread": 0.8}, "400 °C": {"r²SCAN": 3.0, "PBEsol": 3.0, "RPBE": 3.4, "spread": 0.4}}, "host_settled_by_eV": {"r²SCAN": 0.94}, "in_r²SCAN": {"start's_distance_from_the_void_Å": 1.8, "at_the_start": {"neighbours": {"N": {"count": 2, "shortest_Å": 2.07, "mean_Å": 2.19}, "Ti": {"count": 6, "shortest_Å": 2.49, "mean_Å": 2.79}}, "charge_e": -0.85, "volume_Å³": 26.0, "moment_μB": 0.0, "cell's_moment_μB": 0.5}, "host_atoms_displaced_over_1_Å_at_the_start": {"N": 4, "O": 6, "Ti": 3}, "rise_in_the_cell's_pressure_on_insertion_GPa": 0.39, "estimated_change_at_a_relaxed_volume_eV": {"solution_energy": 0.03, "barrier": 0.03}, "at_the_top": {"neighbours": {"N": {"count": 1, "shortest_Å": 2.44, "mean_Å": 2.44}, "Ti": {"count": 8, "shortest_Å": 2.57, "mean_Å": 2.99}}, "charge_e": -0.98, "volume_Å³": 25.7, "moment_μB": 0.0, "cell's_moment_μB": 0.3}, "moving_most_across_the_top": "the guest", "at_the_end": {"neighbours": {"N": {"count": 1, "shortest_Å": 2.28, "mean_Å": 2.28}, "Ti": {"count": 7, "shortest_Å": 2.6, "mean_Å": 2.83}}, "charge_e": -1.21, "volume_Å³": 26.0, "moment_μB": 0.0, "cell's_moment_μB": 0.3}, "jump_Å": 2.3, "neighbours_left_behind": 5, "other_atoms_that_moved_over_1_Å": ["O 1.1", "O 1.0"], "band": [[0.0, 0.0], [0.1, 0.11], [0.5, 0.61], [1.1, 1.0], [1.6, 1.26], [1.8, 1.36], [2.1, 1.24], [2.2, 1.0], [2.3, 0.91]], "other_bands'_tops_eV": ["1.75 (unfinished)", "1.97 (unfinished)", "3.58 (unfinished)", "4.02 (unfinished)"], "moved_with_spin": false, "rise_in_the_cell's_pressure_from_start_to_top_GPa": 0.36}, "notes_on_the_results": {"doubts": ["The host settled by 0.9 eV around this guest, so its cell is no longer quite the one that other guests met."]}}, {"cell": 1, "took_the_site_of_a_host_atom": "N", "solution_energy_eV": {"r²SCAN": 0.05, "PBEsol": 0.04, "RPBE": 0.38}, "barrier_eV": {"r²SCAN": 2.62, "PBEsol": 2.71, "RPBE": 2.53}, "top_over_the_element_eV": {"r²SCAN": 2.67, "PBEsol": 2.75, "RPBE": 2.91}, "end_over_start_eV": {"r²SCAN": 2.41, "PBEsol": 2.47, "RPBE": 2.4}, "log10_of_the_hop's_rate_per_s": {"100 °C": {"r²SCAN": -22.5, "PBEsol": -23.8, "RPBE": -21.2, "spread": 2.6}, "400 °C": {"r²SCAN": -6.5, "PBEsol": -7.2, "RPBE": -5.8, "spread": 1.4}}, "host_settled_in_another_run_by_eV": {"r²SCAN": 0.13}, "in_r²SCAN": {"start's_distance_from_the_void_Å": 2.9, "at_the_start": {"neighbours": {"Ti": {"count": 9, "shortest_Å": 2.57, "mean_Å": 2.92}}, "charge_e": -1.5, "volume_Å³": 27.0, "moment_μB": 0.0, "cell's_moment_μB": 0.8}, "host_atoms_displaced_over_1_Å_at_the_start": {"N": 3, "Ti": 2}, "rise_in_the_cell's_pressure_on_insertion_GPa": 0.73, "estimated_change_at_a_relaxed_volume_eV": {"solution_energy": -0.01, "barrier": -0.04}, "at_the_top": {"neighbours": {"N": {"count": 1, "shortest_Å": 2.2, "mean_Å": 2.2}, "Ti": {"count": 7, "shortest_Å": 2.39, "mean_Å": 2.83}}, "charge_e": null, "moment_μB": 0.0, "cell's_moment_μB": 0.8}, "moving_most_across_the_top": "the guest", "at_the_end": {"neighbours": {"N": {"count": 1, "shortest_Å": 2.23, "mean_Å": 2.23}, "Ti": {"count": 8, "shortest_Å": 2.44, "mean_Å": 2.82}}, "charge_e": null, "moment_μB": 0.0, "cell's_moment_μB": 0.9}, "jump_Å": 2.47, "neighbours_left_behind": 6, "other_atoms_that_moved_over_1_Å": ["O 1.9", "O 1.7", "N 1.2"], "band": [[0.0, 0.0], [0.1, 0.23], [0.2, 0.67], [0.3, 1.1], [0.4, 1.66], [0.8, 2.19], [1.8, 2.65], [2.5, 2.38]], "other_bands'_tops_eV": ["4.00", "4.27 (unfinished)", "5.31 (unfinished)", "2.79 (unfinished)"], "moved_with_spin": false, "rise_in_the_cell's_pressure_from_start_to_top_GPa": 0.88}}, {"cell": 2, "solution_energy_eV": {"r²SCAN": 1.28, "PBEsol": 1.31, "RPBE": 1.62}, "barrier_eV": {"r²SCAN": 1.06, "PBEsol": 1.28, "RPBE": 1.0}, "top_over_the_element_eV": {"r²SCAN": 2.33, "PBEsol": 2.59, "RPBE": 2.62}, "end_over_start_eV": {"r²SCAN": 0.81, "PBEsol": 1.03, "RPBE": 0.74}, "log10_of_the_hop's_rate_per_s": {"100 °C": {"r²SCAN": -1.4, "PBEsol": -4.3, "RPBE": -0.7, "spread": 3.6}, "400 °C": {"r²SCAN": 5.2, "PBEsol": 3.6, "RPBE": 5.6, "spread": 2.0}}, "in_r²SCAN": {"start's_distance_from_the_void_Å": 0.4, "at_the_start": {"neighbours": {"Ti": {"count": 9, "shortest_Å": 2.48, "mean_Å": 2.93}}, "charge_e": -1.24, "volume_Å³": 25.2, "moment_μB": 0.0, "cell's_moment_μB": 0.6, "atoms_near": "Ti -0.27 0.03 -2.46; Ti 2.32 0.30 -0.85; O 0.11 0.68 2.42; Ti 0.81 2.19 1.16; N -1.38 2.19 0.70; O -2.10 0.47 -1.74; O -0.07 -2.58 1.06; Ti -0.76 -1.34 2.37; O 1.70 -0.32 -2.52; Ti -1.27 2.50 -1.29; Ti -0.65 -2.90 -0.96; Ti -1.81 1.28 2.35; O 2.54 2.00 0.01; Ti 1.76 -2.67 0.57; O 3.01 -1.23 0.04; N -2.54 -0.54 1.99; Ti -3.17 -0.87 -0.34; N -0.59 -1.88 -2.79"}, "host_atoms_displaced_over_1_Å_at_the_start": {"O": 1}, "rise_in_the_cell's_pressure_on_insertion_GPa": 0.86, "estimated_change_at_a_relaxed_volume_eV": {"solution_energy": -0.02, "barrier": -0.06}, "at_the_top": {"neighbours": {"O": {"count": 1, "shortest_Å": 2.35, "mean_Å": 2.35}, "Ti": {"count": 6, "shortest_Å": 2.29, "mean_Å": 2.82}}, "charge_e": -0.99, "volume_Å³": 26.3, "moment_μB": 0.0, "cell's_moment_μB": 0.9}, "moving_most_across_the_top": "the guest", "at_the_end": {"neighbours": {"Ti": {"count": 6, "shortest_Å": 2.32, "mean_Å": 2.76}}, "charge_e": -1.0, "volume_Å³": 25.3, "moment_μB": 0.0, "cell's_moment_μB": 0.6}, "jump_Å": 2.15, "neighbours_left_behind": 5, "other_atoms_that_moved_over_1_Å": ["O 1.4"], "band": [[0.0, 0.0], [0.1, 0.12], [0.3, 0.09], [0.5, 0.45], [0.7, 0.88], [1.4, 1.11], [2.1, 0.84]], "other_bands'_tops_eV": ["1.11", "1.88 (unfinished)", "2.12 (unfinished)", "2.33 (unfinished)", "2.78 (unfinished)", "1.56 (unfinished)"], "moved_with_spin": false, "rise_in_the_cell's_pressure_from_start_to_top_GPa": 1.0}}, {"cell": 2, "barrier_eV": {"PBEsol": 1.2, "RPBE": 1.21}, "end_over_start_eV": {"r²SCAN": 0.41, "PBEsol": 0.13, "RPBE": 0.23}, "log10_of_the_hop's_rate_per_s": {"100 °C": {"r²SCAN": -5.0, "PBEsol": -3.3, "RPBE": -3.5, "spread": 1.7}, "400 °C": {"r²SCAN": 3.2, "PBEsol": 4.2, "RPBE": 4.1, "spread": 1.0}}, "in_r²SCAN": {"start's_distance_from_the_void_Å": 0.2, "at_the_start": {"neighbours": {"O": {"count": 1, "shortest_Å": 2.41, "mean_Å": 2.41}, "Ti": {"count": 6, "shortest_Å": 2.47, "mean_Å": 2.67}}, "charge_e": -1.44, "volume_Å³": 26.7, "moment_μB": 0.0}, "host_atoms_displaced_over_1_Å_at_the_start": {"N": 2}, "rise_in_the_cell's_pressure_on_insertion_GPa": 1.14, "estimated_change_at_a_relaxed_volume_eV": {"solution_energy": -0.03, "barrier": -0.01}, "at_the_top": {"neighbours": {"N": {"count": 1, "shortest_Å": 2.33, "mean_Å": 2.33}, "Ti": {"count": 5, "shortest_Å": 2.44, "mean_Å": 2.59}}, "charge_e": -0.85, "volume_Å³": 24.2, "moment_μB": 0.0, "cell's_moment_μB": 0.0}, "moving_most_across_the_top": "the guest", "at_the_end": {"neighbours": {"N": {"count": 2, "shortest_Å": 1.98, "mean_Å": 2.07}, "Ti": {"count": 9, "shortest_Å": 2.51, "mean_Å": 2.88}}, "charge_e": -0.66, "volume_Å³": 22.3, "moment_μB": 0.0, "cell's_moment_μB": 0.7}, "jump_Å": 3.18, "neighbours_left_behind": 5, "other_atoms_that_moved_over_1_Å": [], "band": [[0.0, 0.0], [0.4, 0.19], [0.8, 0.48], [1.4, 0.8], [2.0, 1.33], [2.4, 1.08], [3.0, 0.26], [3.4, -0.15], [3.4, -0.11], [3.4, -0.02], [3.2, 0.39]], "band's_warnings": ["neb_end_point"], "other_bands'_tops_eV": ["1.33", "1.35 (unfinished)", "1.83 (unfinished)", "2.60 (unfinished)"], "moved_with_spin": false, "rise_in_the_cell's_pressure_from_start_to_top_GPa": 0.15}}, {"cell": 3, "solution_energy_eV": {"r²SCAN": 0.7, "PBEsol": 1.0, "RPBE": 0.91}, "barrier_eV": {"r²SCAN": 2.0, "PBEsol": 2.14, "RPBE": 1.81}, "top_over_the_element_eV": {"r²SCAN": 2.71, "PBEsol": 3.15, "RPBE": 2.73}, "end_over_start_eV": {"r²SCAN": 1.45, "PBEsol": 1.54, "RPBE": 1.39}, "log10_of_the_hop's_rate_per_s": {"100 °C": {"r²SCAN": -14.2, "PBEsol": -16.1, "RPBE": -11.6, "spread": 4.5}, "400 °C": {"r²SCAN": -1.9, "PBEsol": -2.9, "RPBE": -0.4, "spread": 2.5}}, "in_r²SCAN": {"start's_distance_from_the_void_Å": 1.1, "at_the_start": {"neighbours": {"O": {"count": 1, "shortest_Å": 2.29, "mean_Å": 2.29}, "Ti": {"count": 7, "shortest_Å": 2.4, "mean_Å": 2.78}}, "charge_e": -1.32, "volume_Å³": 25.3, "moment_μB": 0.0, "atoms_near": "O 0.33 -1.39 -1.78; Ti 1.16 0.10 2.10; Ti 1.90 -0.08 -1.61; Ti -1.87 0.88 1.46; Ti -0.15 2.15 -1.42; Ti -0.58 -2.28 1.57; O -2.89 0.14 0.00; N 0.70 -2.96 0.22; O -0.35 1.37 2.78; O -0.28 1.04 -2.95; O -2.07 -2.50 0.30; Ti -0.84 -2.99 -1.15; Ti 0.72 2.95 1.43; O 1.16 3.14 -0.35; N -1.86 2.73 -0.84; N 0.44 -1.39 3.17; N 3.11 -1.55 -0.71; O 2.16 1.77 -2.21"}, "host_atoms_displaced_over_1_Å_at_the_start": {"O": 2, "Ti": 1}, "rise_in_the_cell's_pressure_on_insertion_GPa": 1.99, "estimated_change_at_a_relaxed_volume_eV": {"solution_energy": -0.08, "barrier": -0.13}, "at_the_top": {"neighbours": {"Ti": {"count": 6, "shortest_Å": 2.27, "mean_Å": 2.68}}, "charge_e": -1.35, "volume_Å³": 25.9, "moment_μB": 0.0, "cell's_moment_μB": 0.3}, "moving_most_across_the_top": "the guest", "at_the_end": {"neighbours": {"O": {"count": 1, "shortest_Å": 2.36, "mean_Å": 2.36}, "Ti": {"count": 7, "shortest_Å": 2.33, "mean_Å": 2.66}}, "charge_e": -1.65, "volume_Å³": 26.0, "moment_μB": 0.0, "cell's_moment_μB": 0.5}, "jump_Å": 2.28, "neighbours_left_behind": 4, "other_atoms_that_moved_over_1_Å": ["O 1.4", "Ti 1.0"], "band": [[0.0, 0.0], [0.1, 0.2], [0.2, 0.82], [0.4, 1.21], [0.9, 1.78], [1.6, 2.08], [1.8, 2.06], [1.9, 2.04], [2.0, 1.68], [2.2, 1.52], [2.3, 1.53]], "band's_warnings": ["neb_end_point"], "other_bands'_tops_eV": ["2.05 (to no well)", "4.19 (unfinished)", "3.77 (unfinished)"], "moved_with_spin": false, "rise_in_the_cell's_pressure_from_start_to_top_GPa": 1.14}}, {"cell": 3, "doubts": ["Some of these results are doubtful; see the notes after them."], "solution_energy_eV": {"r²SCAN": -0.2, "PBEsol": -0.06, "RPBE": 0.29}, "barrier_eV": {"PBEsol": 4.15, "RPBE": 3.65}, "top_over_the_element_eV": {"PBEsol": 4.09, "RPBE": 3.94}, "end_over_start_eV": {"PBEsol": 2.24, "RPBE": 1.69}, "log10_of_the_hop's_rate_per_s": {"100 °C": {"r²SCAN": -43.9, "PBEsol": -43.1, "RPBE": -36.4, "spread": 7.5}, "400 °C": {"r²SCAN": -18.4, "PBEsol": -17.9, "RPBE": -14.2, "spread": 4.2}}, "host_settled_by_eV": {"r²SCAN": 1.54}, "in_r²SCAN": {"start's_distance_from_the_void_Å": 1.4, "at_the_start": {"neighbours": {"N": {"count": 1, "shortest_Å": 2.35, "mean_Å": 2.35}, "Ti": {"count": 7, "shortest_Å": 2.53, "mean_Å": 2.81}}, "charge_e": -0.83, "volume_Å³": 21.8, "moment_μB": 0.0, "cell's_moment_μB": 1.1}, "host_atoms_displaced_over_1_Å_at_the_start": {"N": 5, "O": 5, "Ti": 8}, "rise_in_the_cell's_pressure_on_insertion_GPa": 0.15, "estimated_change_at_a_relaxed_volume_eV": {"solution_energy": -0.02, "barrier": -0.44}, "at_the_top": {"neighbours": {"N": {"count": 1, "shortest_Å": 2.11, "mean_Å": 2.11}, "O": {"count": 2, "shortest_Å": 2.13, "mean_Å": 2.28}, "Ti": {"count": 5, "shortest_Å": 2.34, "mean_Å": 2.6}}, "charge_e": -0.65, "volume_Å³": 21.9, "moment_μB": 0.0, "cell's_moment_μB": 1.0}, "moving_most_across_the_top": "the guest", "at_the_end": {"neighbours": {"O": {"count": 1, "shortest_Å": 2.29, "mean_Å": 2.29}, "Ti": {"count": 7, "shortest_Å": 2.46, "mean_Å": 2.68}}, "charge_e": -1.13, "volume_Å³": 21.1, "moment_μB": 0.0, "cell's_moment_μB": 1.1}, "jump_Å": 3.65, "neighbours_left_behind": 5, "other_atoms_that_moved_over_1_Å": ["O 2.4"], "band": [[0.0, 0.0], [0.3, 0.55], [0.8, 0.62], [1.6, 2.96], [1.5, 3.84], [1.6, 3.74], [1.4, 3.52], [1.2, 3.85], [1.9, 4.21], [3.3, 2.52], [3.6, 1.96]], "other_bands'_tops_eV": ["2.19 (to no well)"], "moved_with_spin": false, "rise_in_the_cell's_pressure_from_start_to_top_GPa": 2.6}, "notes_on_the_results": {"doubts": ["The guest was still finding lower places when its search ended, so fewer ways out of the last were tried.", "The host settled by 1.5 eV around this guest, so its cell is no longer quite the one that other guests met."]}}], "run_times": ["a search for paths on the learned potential PET-MAD-S 1.6 (121 atoms): 11,331 s on 16 vCPUs (AMD EPYC).", "r²SCAN relaxations and elastic bands in our DFT code, for a guest in a void, 19 runs (121 atoms): 18 to 116 s each on one H100.", "searches for saddles and their ends with a learned potential, and not DFT, 9 runs (121 atoms): 34 to 141 s each on one shared H100.", "searches for lower electronic states, and single points in r²SCAN, PBEsol and RPBE, in our DFT code, 8 runs (120 to 121 atoms): 44 to 204 s each on one H100.", "a search for paths on the learned potential PET-MAD-S 1.6, 4 runs (121 atoms): 1,621 to 2,649 s each on 4 vCPUs (AMD EPYC, Intel Xeon).", "r²SCAN relaxation of an element's crystal in our DFT code (1 atoms): 10 s on 8 vCPUs (AMD EPYC).", "PBEsol relaxation of an element's crystal in our DFT code (1 atoms): 7 s on 8 vCPUs (AMD EPYC).", "RPBE relaxation of an element's crystal in our DFT code (1 atoms): 7 s on 8 vCPUs (AMD EPYC).", "searches for lower electronic states, and single points in r²SCAN, PBEsol and RPBE, in our DFT code, 3 runs (120 atoms): 1,524 to 2,960 s each on 16 vCPUs (AMD EPYC, Intel Xeon)."]}